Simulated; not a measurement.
{"formula": "ZrNiSb", "space_group": "Pnma", "property": "Bader charges", "method": {"name": "r²SCAN, with Bader's analysis of the density", "program": "our DFT code", "known_error": "In our tests on over 100 crystals, our DFT code's and VASP's mean charges of an element differed by 0.01 e in the median, and by about 0.3 e at most, in perchlorates, where our DFT code's match a calculation with all the electrons."}, "notes": ["A Bader charge is not an oxidation state: in a salt it's usually smaller, and in an alloy it also counts how the atoms share the space.", "Our own script averages the atoms' charges, and gives any maximum of the density on a bond between two like atoms of a non-metal or metalloid to those atoms.", "Electrons between the atoms, as in an electride, count as an atom's unless the density has a maximum there.", "The values leave out spin–orbit coupling."], "structure": {"cell": {"a": 6.757, "b": 4.154, "c": 7.609}, "sites": [["Zr", "4c", 0.0002, 0.25, 0.1935], ["Ni", "4c", 0.3196, 0.25, 0.9112], ["Sb", "4c", 0.2064, 0.25, 0.5923]], "relaxed_in": "r²SCAN", "starting_structure": "a calculated one from the Materials Project"}, "values": {"mean_charges_e": {"Zr": 1.42, "Ni": -0.59, "Sb": -0.83}, "mean_basin_volumes_Å3": {"Zr": 15.3, "Ni": 14.7, "Sb": 23.4}}, "ground_state": {"method": "r²SCAN", "program": "our DFT code", "energy_above_hull_meV_per_atom": 42, "magnetic_order": "none"}, "run_times": {"this_property": ["Our DFT code, r²SCAN single point with Bader charges (12 atoms, 432 k-points): 16 s on 16 vCPUs (AMD EPYC)."]}}